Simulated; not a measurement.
{"formula": "LaPd15Bi4", "space_group": "P4/mmm", "property": "optical response and colour of a metal", "method": {"name": "r²SCAN", "program": "dft", "known_error": "In our tests on 21 metals, its reflectance near 633 nm missed the measured one by 4 percentage points in the median, but by 19 to 28 in copper, TiN and AuAl₂, and in an earlier test by 38 in VN."}, "notes": ["The spectrum is that of independent particles, without local fields or spin–orbit coupling. The free electrons' damping isn't calculated, but taken as 0.1 eV. The transitions between bands are smeared by 0.1 eV, and their lifetimes, which would smooth peaks and dips, are left out.", "A reflectance is a flat surface's at normal incidence, and the colour is that of its mirror reflection in daylight. They and ε are means over polarisations. The film is free-standing and has that mean ε, and the sunlight is AM1.5G. The sphere is far smaller than the wavelength, and a value for a range is a mean over photon energy.", "r²SCAN misplaces the f levels of La, so the transitions from or to them are unreliable.", "The lowest plasmon is taken as the first energy at which ε₁ rises through zero with an ε₂ under 2, or under 5 if that zero is sharp. The strongest peak of energy loss can lie far higher. Over 8 eV ε₁ often grazes zero, so the plasmon can be many eV wide, and another zero could have counted. Its energy hasn't been tested against measurement."], "values": {"unscreened_plasma_energy_of_free_electrons_eV": 3.02, "least_unscreened_plasma_energy_over_polarisations_eV": 1.69, "polarisation_of_plasmon_and_onset": "across c", "lowest_plasmon_eV": 19.74, "interband_onset_eV": null, "reflectance_percent": {"450 nm": 60, "550 nm": 60, "633 nm": 64, "650 nm": 64}, "permittivity_at_633_nm": {"ε1": -4.6, "ε2": 33}, "interband_ε2": {"0.5 eV": 78, "0.75 eV": 42, "1 eV": 32, "1.25 eV": 25, "1.5 eV": 24, "2 eV": 31, "3 eV": 12, "5 eV": 8.2}, "plasmonic_quality_−ε1/ε2_at_633_nm": 0.14, "colour_CIELAB": {"L*": 82, "a*": 2, "b*": 2, "C*": 2}, "sunlight_absorbed_by_an_opaque_piece_percent": 40, "daylight_through_a_10_nm_film_percent": 17, "width_of_hyperbolic_range_eV": 0.0, "absorption_of_a_small_sphere_in_water_um2_per_um3": {"400 to 700 nm": 14, "700 to 1350 nm": 4.3}, "mean_interband_ε2_from_800_to_2500_nm": 37}, "structure": {"cell": {"a": 4.145, "c": 20.381}, "sites": [["La", "1a", 0, 0, 0], ["Pd", "1c", 0.5, 0.5, 0], ["Pd", "2e", 0, 0.5, 0.5], ["Pd", "2h", 0.5, 0.5, 0.2056], ["Pd", "2h", 0.5, 0.5, 0.4013], ["Pd", "4i", 0, 0.5, 0.1047], ["Pd", "4i", 0, 0.5, 0.3023], ["Bi", "2g", 0, 0, 0.2023], ["Bi", "2g", 0, 0, 0.4008]], "relaxed_in": "r²SCAN", "starting_structure": "a calculated one from the Alexandria database"}, "ground_state": {"method": "r²SCAN", "program": "dft", "energy_above_hull_meV_per_atom": 33, "magnetic_order": "none"}, "notes_on_the_results": {"notes": ["The free electrons' plasma energy is 3.02 eV (3.5 across c and 1.7 along c). The plasmon is given for light polarised across c, where the crystal conducts best. That polarisation's ε₁ first rises through zero at 0.94 eV, but with an ε₂ of 31 that is too damped to count as a plasmon. The lowest zero that is sharp, or has little loss, is the plasmon at 19.74 eV.", "Up to 8 eV, the mean ε₂ of the transitions between bands has a local peak of 40 at 1.8 eV. For light polarised across c, the ε₂ of the transitions between bands is already over 1 at 0.3 eV, the lowest energy that is looked at, so no onset is given. A clear window, in which it stays under 1 just above the plasmon, is looked for only where the plasmon lies under 5 eV.", "The absorption of a small sphere of it in water has no strong, clear peak between 0.5 and 5 eV, but rises to 61 μm² per μm³ by 5 eV. The sphere's plasmon needs ε₁ near −3.5 and a small ε₂.", "From 0.95 eV to 1.19 eV, ε₁ is negative for one polarisation and positive for another, and that is the widest of several such stretches. But to count as hyperbolic it has to be larger in size than ε₂ in both, and no such range is 0.05 eV wide. Within that stretch it comes nearest at 1.13 eV, where ε is 3.0 + 29i across c and −3.1 + 28i along c."]}, "run_times": {"this_property": ["r²SCAN single point with independent-particle optics (20 atoms, 256 k-points, 128-point k-mesh for the optics, 367 bands, k·p interpolation between the k-points): 2.7 min on 16 vCPUs (Intel Xeon)."]}}